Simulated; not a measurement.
{"formula": "Sr2ZrGeO6", "space_group": "Fm-3m", "property": "electric field gradients and quadrupole couplings", "method": {"name": "r²SCAN", "program": "dft", "known_error": "In our tests on 74 crystals, 83 quadrupole couplings of various elements lay typically 10% from the measured ones, and within 25% four times in five, though small ones can be far off."}, "notes": ["The gradients are for atoms at rest. Vzz is the tensor's principal value of largest size. A coupling is the size of eQVzz/h, for the isotope's tabulated quadrupole moment Q (Stone, IAEA, INDC(NDS)-0833, 2021).", "The remaining notes are on the crystal's structure and ground state.", "The gap in r²SCAN is typically 20 to 30% too narrow, by our tests."], "structure": {"cell": {"a": 7.925}, "sites": [["Sr", "8c", 0.25, 0.25, 0.25], ["Zr", "4a", 0, 0, 0], ["Ge", "4b", 0.5, 0.5, 0.5], ["O", "24e", 0.2611, 0, 0]], "relaxed_in": "r²SCAN", "starting_structure": "a calculated one from the Materials Project"}, "values": {"sites": {"Sr": {"Vzz_1e21_V_per_m2": 0.0}, "Zr": {"Vzz_1e21_V_per_m2": 0.0}, "Ge": {"Vzz_1e21_V_per_m2": 0.0}, "O": {"Vzz_1e21_V_per_m2": 5.26, "asymmetry": 0.0, "Vzz_axis": "along ⟨100⟩ (along its bonds to Ge and Zr)", "isotope": "17O", "quadrupole_coupling_size_MHz": 3.26, "highest_NQR_line_MHz": 0.977}}}, "ground_state": {"method": "r²SCAN", "program": "dft", "energy_above_hull_meV_per_atom": 5, "magnetic_order": "none"}, "notes_on_the_results": {"notes": ["Among the atoms of O, Vzz lies along 3 different directions.", "By Löwdin's projections, O's p orbital along the axis of Vzz holds 1.57 electrons, and the two across it 1.73 each on average. These counts move charge from anions to cations, so they compare only between sites with like neighbours, and to about 0.03 electron. In our tests an imbalance of under 0.2 electron followed the gradient poorly."]}, "run_times": {"this_property": ["r²SCAN single point with electric field gradients (10 atoms, 7×7×7 k-mesh): 6 s on 4 vCPUs (AMD EPYC).", "r²SCAN single point (10 atoms, 7×7×7 k-mesh): 5 s on 4 vCPUs (AMD EPYC).", "Together these used 44 vCPU-seconds."]}}